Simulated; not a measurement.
{"formula": "Y2Co2In3", "space_group": "C2/m", "property": "magnetic moments under pressure", "method": {"name": "r²SCAN, from cells of slightly less and more volume with the shape and atoms relaxed, at 0 K", "program": "dft", "known_error": "In our tests of r²SCAN on three strongly magnetic metals, the net moment's fall with pressure was within 12% of the measured one in two of them, but three times too small in YFe₂, and in 29 crystals whose d ln m/d ln V was 1 or more, another meta-GGA found no magnetic order in half, and typically differed by a factor of two in the rest."}, "notes": ["The remaining notes are on the crystal's structure and ground state.", "r²SCAN puts the magnetic metals Cr, Fe and Co too low in energy beside many of their compounds, so one that has been made can seem unstable, most of all where that element is among its competing phases.", "r²SCAN can give a metal moments that are too large, or that the real one lacks, and can choose the wrong order."], "structure": {"cell": {"a": 10.324, "b": 4.383, "c": 7.264, "beta": 115.72}, "sites": [["Y", "4i", 0.3494, 0, 0.2131], ["Co", "4i", 0.3696, 0, 0.8203], ["In", "2a", 0, 0, 0], ["In", "4i", 0.1353, 0, 0.4573]], "relaxed_in": "r²SCAN", "starting_structure": "a calculated one from the Alexandria database"}, "values": {"log_moment_slope_with_log_volume": 1.24, "hydrostatic_bulk_modulus_GPa": 73.1}, "ground_state": {"method": "r²SCAN", "program": "dft", "energy_above_hull_meV_per_atom": 153, "magnetic_order": "antiferromagnetic"}, "notes_on_the_results": {"notes": ["With 2% less and more volume (steps of 0.02 in ln V), and the shape and atoms relaxed, in the same magnetic order, the pressure changes by +1.53 and −1.40 GPa, which is a bulk modulus of 73.1 GPa. Each 1% of volume changes a by 0.39%, b by 0.32% and c by 0.36%, and the angles too.", "The integral of the spin density's size, which is 0.58 μB per atom, changes by −2.60% when squeezed and by +2.37% when stretched, so d ln m/d ln V is 1.24."]}, "run_times": {"this_property": ["r²SCAN relaxation in a fixed cell, 9 runs (28 atoms, 160 k-points, spin-polarised): from 1.8 min (2 steps) to 3.7 min (5 steps) on 16 vCPUs (Intel Xeon), summing to 25 min."]}}